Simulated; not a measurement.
{"formula": "Sc3Ni8Au", "space_group": "R3m", "property": "magnetic ground state among collinear orders", "method": {"name": "r²SCAN", "program": "dft", "known_error": "On metals of V to Ni other than oxides and halides in our tests, it told rightly whether a magnet has a net moment or is an antiferromagnet in 82 of 96, made strong magnets' net moments 14% too large on average, and gave moments to 13 of 22 that have no magnetic order. Its competing phases and elements may have used any of our builds. Put on one zero, their energies agreed within 0.13 meV per atom in nine of ten, but about one magnetic run in fifty ended in another state."}, "notes": ["The moments are spins alone, and a site's is that within a sphere whose radius is about 0.4 of its atom's shortest bond.", "A label such as Sc1 counts that element's sites, in the structure's order.", "The values with spin–orbit coupling rest on a further run, with no atom moved and the spins started along c. All the others leave it out.", "Moments that are too large can reverse the polarisation's sign, as they do in iron.", "In our tests r²SCAN made most magnetic metals' net moments too large, a few by over half. A weak moment can be several times too large, and even a large one may not be real."], "caution": "Some of these results are doubtful; see the notes after them.", "values": {"magnetic_order": "ferromagnetic", "kind_of_order_is_decided_in_this_method": false, "net_moment_μB_per_formula_unit": 0.73, "magnetisation_T": 0.054, "site_moments_μB": {"Sc1": -0.04, "Sc2": -0.04, "Sc3": -0.04, "Ni1": 0.14, "Ni2": 0.15, "Ni3": 0.13, "Ni4": 0.14}, "spin_polarisation_at_fermi_level_percent": -15, "with_spin_orbit": {"sizes_of_spin_moments_μB": {"Ni": 0.2}, "net_spin_moment_μB_per_formula_unit": 1.18}, "without_it_on_the_same_k_points": {"sizes_of_spin_moments_μB": {"Ni": 0.21}, "net_spin_moment_μB_per_formula_unit": 1.22}, "list_of_orders": [{"order": "parallel spins", "energy_meV_per_magnetic_atom": 0}, {"order": "no moments", "energy_meV_per_magnetic_atom": 0.6}]}, "structure": {"cell": {"a": 4.807, "c": 23.66}, "sites": [["Sc", "3a", 0, 0, 0], ["Sc", "3a", 0, 0, 0.1301], ["Sc", "3a", 0, 0, 0.5139], ["Ni", "3a", 0, 0, 0.319], ["Ni", "3a", 0, 0, 0.8185], ["Ni", "9b", 0.1666, 0.8334, 0.403], ["Ni", "9b", 0.1684, 0.8316, 0.9009], ["Au", "3a", 0, 0, 0.6338]], "relaxed_in": "r²SCAN", "starting_structure": "a calculated one from the Open Quantum Materials Database"}, "ground_state": {"method": "r²SCAN", "program": "dft", "energy_above_hull_meV_per_atom": 0}, "notes_on_the_results": {"notes": ["By their coarse meshes of k-points, the list's energies can be several meV off.", "The polarisation is averaged over about 0.1 eV, and is negative since it favours the minority spin.", "The magnetic order is undecided, since the lowest states are too close to rank with confidence. One of them has no moments, and the values are for another. DFT often gives a metal weak moments that the real one lacks, so this one's may not be real.", "No state is clearly lower than this one, of those found from 48 collinear starts. The list's distances and energies, per Ni, are from rougher runs with fewer k-points, on the structure relaxed from parallel spins. With the full k-points, and relaxed only where that promised a gain, the best other state lies 0.4 meV per Ni higher. One rougher run, whose opposed spins are slight within the atomic spheres, ended 0.4 meV per Ni above parallel spins, and isn't counted among the other states.", "Its states at the Fermi level have no value with spin–orbit coupling, since the ground state and the further runs with it and without it don't all have the same net moment, which may or may not be the coupling's doing."]}}